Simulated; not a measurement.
{"formula": "NbZnAl", "space_group": "Amm2", "property": "orbital make-up of the electronic states", "method": {"name": "r²SCAN, with Löwdin's projections of the states", "program": "our DFT code", "known_error": "In our tests on 61 crystals, our DFT code and VASP agreed within 0.05 eV on a centre and 1 point on a share nine times in ten, but another choice of orbitals often changes a share by 10 to 60% of itself, and typically moves a centre by 0.1 eV, or by 0.3 for an early metal's d and 0.7 for a metal's p."}, "notes": ["Our DFT code projects the states on free atoms' orbitals, made orthogonal by Löwdin's method, and our own script averages over energy, so counts and shares are approximate.", "A shell's centre is the mean energy of the middle 80% of its filled states, over all its element's atoms, and its marks are the means around their 10% and 90% points. Its count includes its share of the bonds, so a formally empty shell has one too.", "In our tests against measurement (in arXiv:1505.05245 and arXiv:2007.11150), r²SCAN put the d states of Zn and Cd 1.6 to 3.2 eV too high.", "Energies are from the Fermi level, and states are counted down to −17 eV. A shell may have gaps between its marks, so its centre is a mean and needn't be a level. Weight in a distant band can pull a mark far out, and the centre too.", "Densities of states are of both spins, and are converged to about 5%, except beside narrow peaks and in dips. Those at the Fermi level are averaged over about 0.1 eV, so beside a steep edge they take in its tail.", "The rest of the states lies in shells that aren't named, such as most elements' outer s, or in no orbital, as between the atoms. Most metals' empty p shells aren't projected on, so their neighbours' counts and shares take in part of that weight."], "structure": {"cell": {"a": 8.313, "b": 5.064, "c": 8.649}, "sites": [["Nb", "4c", 0.1903, 0, 0], ["Nb", "4c", 0.3151, 0, 0.3281], ["Zn", "2a", 0, 0, 0.4916], ["Zn", "2b", 0.5, 0, 0.8297], ["Zn", "4d", 0, 0.2399, 0.2515], ["Al", "4c", 0.2422, 0, 0.6662], ["Al", "4e", 0.5, 0.2434, 0.0737]], "relaxed_in": "r²SCAN", "starting_structure": "a calculated one from the Materials Project"}, "values": {"filled_shells": {"Nb 4d": {"electrons_per_atom": 4.6, "centre_eV": -1.75, "lower_mark_eV": -5.0, "upper_mark_eV": -0.5}, "Zn 3d": {"electrons_per_atom": 9.9, "centre_eV": -7.64, "lower_mark_eV": -8.2, "upper_mark_eV": -7.0}, "Al 3p": {"electrons_per_atom": 2.6, "centre_eV": -3.67, "lower_mark_eV": -8.0, "upper_mark_eV": -1.1}}, "states_at_the_fermi_level_per_eV_per_atom": 0.22, "mean_states_per_eV_per_atom_in_ranges_from_the_fermi_level": {"−1.5 to 0 eV": 0.73, "−0.3 to 0 eV": 0.35, "0 to 0.3 eV": 0.14, "0 to 1.5 eV": 0.32}, "shares_at_the_fermi_level_percent": {"Nb 4d": 75, "Al 3p": 13, "Zn 3d": 2, "the rest": 10}, "states_at_the_fermi_level_per_eV_per_atom_of_its_element": {"Nb 4d": 0.49, "Zn 3d": 0.01, "Al 3p": 0.087}}, "ground_state": {"method": "r²SCAN", "program": "our DFT code", "energy_above_hull_meV_per_atom": 8, "magnetic_order": "none"}, "notes_on_the_results": {"notes": ["Within 1.5 eV of the Fermi level the density of states, per eV and atom and averaged over about 0.1 eV, is highest (1.33) at −0.90 eV. It stays above half of that from −1.63 to −0.73 eV, which reaches beyond those 1.5 eV. Within 1.5 eV of the Fermi level it is lowest (0.12) at +0.20 eV.", "The remaining notes are on the crystal's structure and ground state.", "The crystal lies 8 meV per atom above another structure of this formula, one from Alexandria in space group Imma."]}, "run_times": {"this_property": ["Our DFT code, r²SCAN single point with density of states (12 atoms, 320 k-points, 1,800-point k-mesh for the density of states): 57 s on 16 vCPUs (AMD EPYC)."]}}